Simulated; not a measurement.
{"formula": "K3Sr(BO3)2", "space_group": "P-3m1", "property": "optical response and colour of a metal", "method": {"name": "r²SCAN", "program": "dft", "known_error": "In our tests on 21 metals, its reflectance near 633 nm missed the measured one by 4 percentage points in the median, but by 19 to 28 in copper, TiN and AuAl₂, and in an earlier test by 38 in VN."}, "notes": ["The spectrum is that of independent particles, without local fields or spin–orbit coupling. The free electrons' damping isn't calculated, but taken as 0.1 eV. The transitions between bands are smeared by 0.1 eV, and their lifetimes, which would smooth peaks and dips, are left out.", "A reflectance is a flat surface's at normal incidence, and the colour is that of its mirror reflection in daylight. They and ε are means over polarisations. The film is free-standing and has that mean ε, and the sunlight is AM1.5G. The sphere is far smaller than the wavelength, and a value for a range is a mean over photon energy. The dip is the lowest clear local minimum from 390 to 750 nm, and its place is only rough.", "These are the figures of the magnetic order that is given, and can change much with that order. The plasma energy and colour can be far off if the moments are false.", "The lowest plasmon is taken as the first energy at which ε₁ rises through zero with an ε₂ under 2, or under 5 if that zero is sharp. The strongest peak of energy loss can lie far higher.", "The remaining notes are on the crystal's structure and ground state.", "r²SCAN can give a metal moments that are too large, or that the real one lacks, and can choose the wrong order."], "caution": "The crystal's structure or ground state is in some doubt; see the notes after the results.", "values": {"unscreened_plasma_energy_of_free_electrons_eV": 0.99, "least_unscreened_plasma_energy_over_polarisations_eV": 0.17, "polarisation_of_plasmon_and_onset": "across c", "lowest_plasmon_eV": 0.64, "interband_onset_eV": 0.96, "width_of_clear_window_above_plasmon_eV": 0.32, "reflectance_percent": {"450 nm": 4, "550 nm": 3, "633 nm": 2, "650 nm": 2}, "permittivity_at_633_nm": {"ε1": 1.8, "ε2": 0.02}, "dip_in_reflectance": {"wavelength_nm": 680, "reflectance_percent": 2}, "interband_ε2": {"0.5 eV": 0.0, "0.75 eV": 0.0, "1 eV": 1.3, "1.25 eV": 1.9, "1.5 eV": 1.0, "2 eV": 0.0, "3 eV": 0.0, "5 eV": 0.07}, "colour_CIELAB": {"L*": 21, "a*": -3, "b*": -7, "C*": 7}, "sunlight_absorbed_by_an_opaque_piece_percent": 93, "daylight_through_a_10_nm_film_percent": 100, "width_of_hyperbolic_range_eV": 0.25, "absorption_of_a_small_sphere_in_water_um2_per_um3": {"400 to 700 nm": 0.14, "700 to 1350 nm": 6.3}, "mean_interband_ε2_from_800_to_2500_nm": 0.94}, "structure": {"cell": {"a": 5.72, "c": 6.889}, "sites": [["K", "1a", 0, 0, 0], ["K", "2d", "1/3", "2/3", 0.2455], ["Sr", "1b", 0, 0, 0.5], ["B", "2d", "1/3", "2/3", 0.7271], ["O", "6i", 0.1949, 0.8051, 0.727]], "relaxed_in": "r²SCAN", "starting_structure": "a calculated one from the Alexandria database"}, "ground_state": {"method": "r²SCAN", "program": "dft", "energy_above_hull_meV_per_atom": 37, "magnetic_order": "ferromagnetic", "kind_of_order_is_decided_in_this_method": false}, "notes_on_the_results": {"notes": ["The free electrons' plasma energy is 0.99 eV (1.2 across c and 0.2 along c). The plasmon is given for light polarised across c, where the crystal conducts best. With the transitions between bands, the lowest plasmon lies at 0.64 eV, where that polarisation's ε₁ rises through zero and ε₂, with the free electrons' part, is 0.55. By axis, the lowest plasmons are: 0.64 eV across c and 0.31 eV along c.", "Up to 8 eV, the mean ε₂ of the transitions between bands has local peaks of 2.5 at 1.2 eV and 1.0 at 4.4 eV. For light polarised across c, the ε₂ of the transitions between bands first reaches 1 at 0.96 eV. It stays under 1 from the plasmon up to 0.96 eV, which is a clear window of 0.32 eV.", "At 633 nm, depending on the polarisation, it reflects 1% across c and 5% along c, a contrast of 3 points by the unrounded values.", "Between 0.5 and 5 eV, a small sphere of it in water absorbs with its most prominent peak at 4.44 eV, where its cross-section for each volume is 14 μm² per μm³ and ε is 1.9 + 1.4i for the polarisation that absorbs most. The sphere's plasmon needs ε₁ near −3.5 and a small ε₂.", "From 0.33 eV to 0.58 eV the crystal is hyperbolic: ε₁ is negative for one polarisation and positive for another, and in both larger in size than ε₂. The loss matters least at 0.38 eV, where ε is −6.9 + 2.5i across c and 0.99 + 0.07i along c. Its lower end is set by the positive ε₁, and just beyond it ε is 0.13 + 0.23i along c. Its upper end is set by the negative ε₁, and just beyond it ε is −0.68 + 0.69i across c.", "The remaining notes are on the crystal's structure and ground state.", "The magnetic order is undecided, since a rougher run with opposed spins, which are slight within the atomic spheres, ended near or below parallel spins and wasn't followed up.", "The ground state's Fermi level lies about 0.4 eV below a gap of about 3.4 eV, with 1 hole between them for every 12 atoms. The crystal's carriers and moments are those of holes in its anions' p bands. A functional without exact exchange spreads such holes too far, and so can a hybrid on the same symmetric structure. A real crystal would probably trap them, on single anions or in bonds between two, and not be a magnetic metal."]}, "run_times": {"this_property": ["r²SCAN single point with independent-particle optics (12 atoms, 525 k-points, 104 bands, k·p interpolation between the k-points, spin-polarised): 53 s on 16 vCPUs (Intel Xeon)."]}}